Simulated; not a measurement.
{"formula": "CrVSe3", "space_group": "P2_1/m", "property": "magnetic ground state among collinear orders", "method": {"name": "r²SCAN", "program": "dft", "known_error": "On insulators without a U in our tests, it told rightly whether a magnet has a net moment or is an antiferromagnet in 124 of 135, missed measured ordered moments by 0.4 μB on average, and gave an order to 9 of 22 that really have none. Its competing phases and elements may have used one too. Put on one zero, their energies agreed within 0.13 meV per atom in nine of ten, but about one magnetic run in fifty ended in another state."}, "notes": ["The moments are spins alone, and a site's is that within a sphere whose radius is about 0.4 of its atom's shortest bond.", "A label such as Se2 counts that element's sites, in the structure's order."], "caution": "Some of these results are doubtful; see the notes after them.", "values": {"magnetic_order": "antiferromagnetic", "kind_of_order_is_decided_in_this_method": true, "net_moment_μB_per_formula_unit": 0.0, "site_moments_μB": {"Cr": [2.87, -2.87], "V": [1.81, -1.81], "Se2": [0.12, -0.12], "Se3": [0.1, -0.1]}, "list_of_orders": [{"order": "parallel spins", "energy_meV_per_magnetic_atom": 0}, {"order": "the ground state's order (spins opposed in none of the V–V pairs at 3.16 Å, all of the Cr–V pairs at 3.27 Å, none of the Cr–Cr pairs at 3.55 Å, all at 3.86 Å, all of the Cr–V pairs at 4.73 Å and all at 4.89 Å)", "energy_meV_per_magnetic_atom": 2.6}, {"order": "Cr opposed to V (spins opposed in none of the V–V pairs at 3.16 Å, all of the Cr–V pairs at 3.27 Å, none of the Cr–Cr pairs at 3.55 Å, none at 3.86 Å, all of the Cr–V pairs at 4.73 Å and all at 4.89 Å)", "energy_meV_per_magnetic_atom": 7.5}, {"order": "spins opposed in all of the V–V pairs at 3.16 Å, none of the Cr–V pairs at 3.27 Å, none of the Cr–Cr pairs at 3.55 Å, none at 3.86 Å, none of the Cr–V pairs at 4.73 Å and none at 4.89 Å", "energy_meV_per_magnetic_atom": 86}]}, "structure": {"cell": {"a": 6.422, "b": 3.653, "c": 8.931, "beta": 104.84}, "sites": [["Cr", "2e", 0.2342, 0.25, 0.4903], ["V", "2e", 0.3846, 0.25, 0.8588], ["Se", "2e", 0.5325, 0.25, 0.3399], ["Se", "2e", 0.7563, 0.25, 1.0027], ["Se", "2e", 0.9845, 0.25, 0.6647]], "relaxed_in": "r²SCAN", "starting_structure": "a calculated one from the Alexandria database"}, "ground_state": {"method": "r²SCAN", "program": "dft", "energy_above_hull_meV_per_atom": 17}, "notes_on_the_results": {"notes": ["By their coarse meshes of k-points, the list's energies can be several meV off.", "Spins are parallel out to 3.16 Å, and opposed in all of the Cr–V pairs at 3.18 Å and in none of the Cr–Cr pairs at 3.56 Å. The spins form alternating (1 0 −1) layers, 1.4 to 3.0 Å apart.", "This is the lowest state found from 25 collinear starts. The list's distances and energies, per Cr or V atom, are from rougher runs with fewer k-points, on the structure relaxed from parallel spins. With the two compared states relaxed and with the full k-points, this state lies 2.5 meV per Cr or V atom below parallel spins. The list leaves out further states, from +10.8 up. In the list, the state at 0 is a metal.", "Without a U, the gap in r²SCAN of a compound with moments on an open d shell can be several times too narrow."]}}